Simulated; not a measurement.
{"material": "amorphous Zr₈₀Zn₂₀", "family": "amorphous metals", "design": {"base": "Zr", "second": "Zn", "second_percent": 20, "third": null, "third_percent": 0, "fourth": null, "fourth_percent": 0}, "nominal_atomic_percent": {"Zn": 20.0, "Zr": 80.0}, "method": "One cell of this glass, which learned potentials quenched from the melt and DFT then relaxed. One cell's values scatter about the glass's. So fast a quench leaves more disorder than a real glass has, and the composition may really crystallise or unmix. VASP then calculated the cells in r²SCAN at one k-point, without spin. A cell counts as relaxed if no force is over 0.15 eV/Å. For the moduli, our DFT code relaxed the atoms of this cell further, to a tolerance of 0.01 eV/Å, in r²SCAN at one k-point, at VASP's volume and with spin treated as in VASP. No atom moved by more than 0.12 Å. Our DFT code then relaxed the atoms again under each of six strains, at ±1%. A cell gives no moduli if an atom then moves by over 0.15 Å. One k-point is coarse for a metal, so a finer mesh could move the moduli either way. The moduli are Voigt's averages, an upper bound. Neighbours are counted within the mean of their solid-angle shells, and their means are over the atoms. The mean bond length averages each kind of bond's median. The formation energy is from the elements' crystals and molecules, whose runs had their own cutoff and k-meshes, with no correction.", "check_against_measurements": {"summary": "Against measurements on amorphous metals, this method's mean error, and its root-mean-square error in a change, were: density 3% high and 9% (31 cases); Young's modulus 9% low and 17% (58 cases, and 2 with no value). Over amorphous materials of all sorts, they were 1% high and 2% for 50 bond lengths, and 1% high and 13% for 53 coordination numbers. No formation energy or thermal conductivity was compared. Magnetisations were compared almost only for alloys rich in Fe, Co and Ni. The spins start parallel, so a dilute alloy can keep a moment here and really be no ferromagnet, as Co₄₅Y₅₅ did, with 0.12 T. Moduli for which DFT relaxed the atoms under strain, as here, weren't compared with measurements. In those that were, a learned potential proposed how the atoms shift, which relaxes them less fully, and so gives stiffer values. So this record's method is probably further below measured moduli, on average, than that comparison shows.", "properties": {"density": {"bar": "missed, with an error in a change of 9%, against a bar of 5.5% and 80% for predicting no change", "least_change_taken_as_resolved": "10%"}, "Young's modulus": {"bar": "unchecked", "least_change_taken_as_resolved": "22%"}}}, "atoms_in_the_cell": {"Zn": 20, "Zr": 80}, "density_g_per_cm3": 6.679, "youngs_modulus_gpa": 57.085, "mean_coordination": 12.24, "mean_bond_length_angstrom": 3.143, "formation_energy_ev_per_atom": -0.009, "bulk_modulus_gpa": 94.776, "shear_modulus_gpa": 20.393, "failures": [], "structure_from_the_learned_potential": {"cubic_cell_side_angstrom": 12.921, "positions_angstrom": {"Zn": [[10.924, 10.664, 1.291], [8.623, 5.916, 6.143], [5.986, 10.375, 8.273], [9.195, 0.522, 5.033], [3.469, 1.158, 4.717], [2.291, 3.984, 1.927], [0.596, 3.671, 7.378], [6.005, 1.402, 2.088], [2.033, 10.467, 3.276], [1.661, 5.692, 6.279], [6.94, 6.763, 9.964], [4.446, 3.045, 3.588], [0.831, 5.77, 2.993], [4.549, 8.28, 12.751], [7.19, 2.471, 9.958], [9.847, 7.244, 7.93], [4.773, 12.896, 9.687], [9.63, 11.02, 4.711], [9.747, 10.076, 7.489], [9.129, 6.073, 3.752]], "Zr": [[6.806, 10.241, 4.78], [6.572, 7.275, 4.351], [8.88, 3.337, 5.206], [9.862, 2.568, 10.406], [8.832, 8.939, 2.346], [12.48, 6.288, 8.317], [3.798, 5.691, 3.805], [11.148, 4.175, 3.076], [9.386, 5.985, 0.994], [1.36, 3.416, 4.455], [12.082, 1.465, 8.613], [9.409, 8.417, 5.283], [3.287, 10.71, 0.772], [8.001, 4.702, 8.551], [7.769, 11.969, 6.972], [11.551, 12.168, 6.452], [6.154, 4.392, 5.804], [4.418, 7.926, 9.359], [0.02, 2.261, 1.666], [8.492, 9.243, 9.789], [4.864, 2.248, 11.343], [8.995, 1.955, 2.466], [7.155, 4.169, 2.855], [5.821, 1.832, 7.736], [4.569, 11.842, 3.389], [4.899, 3.782, 0.869], [1.644, 10.797, 6.069], [0.479, 6.952, 11.124], [11.152, 0.117, 3.105], [0.573, 12.19, 1.17], [0.557, 11.715, 8.929], [4.207, 9.276, 6.005], [11.795, 9.084, 9.395], [1.453, 7.941, 4.592], [6.417, 1.25, 4.8], [3.49, 3.401, 6.517], [10.334, 11.989, 9.723], [2.198, 3.508, 12.076], [4.282, 6.488, 6.736], [4.642, 5.727, 11.546], [11.703, 2.202, 5.422], [12.861, 1.215, 11.595], [9.062, 1.479, 7.751], [5.986, 6.478, 1.437], [4.5, 12.348, 6.574], [7.45, 12.583, 10.049], [2.567, 12.624, 11.513], [11.484, 7.445, 2.886], [10.157, 6.044, 10.707], [8.078, 12.101, 2.515], [3.288, 10.761, 8.872], [10.604, 4.176, 7.732], [1.457, 0.908, 6.767], [10.704, 8.509, 12.431], [1.723, 8.284, 7.994], [11.734, 5.809, 5.405], [5.631, 10.13, 11.058], [8.411, 10.866, 12.407], [5.118, 4.453, 8.944], [12.654, 4.023, 10.43], [2.597, 6.484, 0.694], [2.398, 5.313, 9.249], [7.716, 7.852, 12.352], [12.462, 5.428, 0.465], [12.211, 10.258, 3.74], [3.068, 1.222, 1.534], [2.533, 1.962, 9.295], [7.434, 4.543, 11.935], [12.518, 10.971, 11.671], [10.398, 0.222, 0.012], [12.115, 8.87, 6.34], [0.659, 8.753, 1.127], [6.983, 7.972, 7.314], [10.46, 3.3, 0.11], [4.018, 8.505, 2.871], [5.556, 12.52, 12.874], [1.001, 0.238, 3.979], [6.207, 9.926, 1.543], [2.239, 9.204, 11.207], [7.685, 1.607, 12.685]]}}, "structure_relaxed_by_dft": {"cubic_cell_side_angstrom": 12.886, "positions_angstrom": {"Zn": [[11.026, 10.576, 1.291], [8.611, 5.893, 6.211], [5.93, 10.368, 8.293], [9.152, 0.584, 4.941], [3.478, 1.179, 4.735], [2.095, 3.974, 1.908], [0.565, 3.681, 7.345], [6.032, 1.571, 1.844], [2.014, 10.527, 3.187], [1.641, 5.782, 6.309], [6.923, 6.756, 10.098], [4.435, 3.095, 3.579], [0.811, 5.851, 3.031], [4.519, 8.232, 0.033], [7.181, 2.331, 9.928], [9.744, 7.16, 8.023], [4.772, 0.095, 9.679], [9.567, 11.042, 4.647], [9.527, 10.279, 7.54], [9.194, 6.093, 3.809]], "Zr": [[6.833, 10.155, 4.623], [6.645, 7.262, 4.365], [8.862, 3.365, 5.154], [9.932, 2.51, 10.304], [8.889, 8.994, 2.403], [12.407, 6.239, 8.347], [3.754, 5.753, 3.788], [11.182, 4.128, 3.004], [9.536, 5.963, 1.025], [1.367, 3.464, 4.456], [12.012, 1.443, 8.479], [9.433, 8.447, 5.402], [3.134, 10.612, 0.64], [7.811, 4.695, 8.649], [7.471, 12.006, 6.72], [11.484, 12.122, 6.471], [6.165, 4.384, 5.797], [4.419, 7.874, 9.099], [0.014, 2.126, 1.507], [8.42, 9.144, 9.804], [4.892, 2.263, 11.432], [9.002, 2.038, 2.334], [7.202, 4.237, 2.794], [5.803, 1.825, 7.614], [4.581, 11.844, 3.361], [4.683, 4.028, 0.92], [1.668, 10.793, 6.02], [0.329, 6.882, 11.163], [11.086, 0.131, 3.002], [0.599, 12.188, 1.168], [0.598, 11.65, 8.877], [4.278, 9.26, 6.065], [11.574, 9.027, 9.368], [1.472, 8.03, 4.562], [6.402, 1.347, 4.626], [3.442, 3.429, 6.49], [10.412, 11.977, 9.749], [2.258, 3.496, 11.978], [4.359, 6.419, 6.671], [4.656, 5.86, 11.481], [11.625, 2.186, 5.328], [12.808, 1.127, 11.392], [9.035, 1.385, 7.665], [6.066, 6.499, 1.465], [4.338, 12.301, 6.66], [7.412, 12.331, 9.832], [2.597, 12.783, 11.561], [11.479, 7.504, 3.037], [10.053, 5.952, 10.723], [7.906, 12.183, 2.488], [3.314, 10.755, 9.153], [10.48, 4.18, 7.701], [1.396, 0.888, 6.72], [10.707, 8.486, 12.397], [1.59, 8.335, 8.062], [11.713, 5.769, 5.435], [5.643, 9.897, 11.069], [8.421, 10.843, 12.344], [4.989, 4.321, 8.924], [12.65, 3.991, 10.394], [2.58, 6.436, 0.744], [2.335, 5.365, 9.24], [7.797, 7.858, 12.473], [12.463, 5.274, 0.517], [12.189, 10.345, 3.82], [3.135, 1.276, 1.533], [2.571, 1.976, 9.224], [7.416, 4.391, 12.114], [12.808, 10.709, 11.63], [10.537, 0.105, 12.867], [12.092, 8.937, 6.374], [0.618, 8.656, 1.174], [6.974, 7.94, 7.282], [10.443, 3.203, 0.012], [4.054, 8.566, 2.999], [5.483, 12.434, 12.787], [1.01, 0.328, 3.906], [6.171, 9.849, 1.584], [2.412, 8.739, 11.127], [7.8, 1.297, 12.485]]}}, "run_times": ["tight r²SCAN relaxation in our DFT code, 6 runs (100 atoms): 41 to 103 s each on 16 vCPUs (AMD EPYC, Intel Xeon).", "r²SCAN relaxations in our DFT code at a strain of each sign, 29 runs (100 atoms): 59 to 244 s each on 16 vCPUs (AMD EPYC, Intel Xeon)."]}